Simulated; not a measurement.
{"formula": "CrMn2NiN", "space_group": "P-4m2", "property": "magnetic ground state among collinear orders", "method": {"name": "r²SCAN", "program": "dft", "known_error": "On metals of V to Ni other than oxides and halides in our tests, it told rightly whether a magnet has a net moment or is an antiferromagnet in 82 of 96, made strong magnets' net moments 14% too large on average, and gave moments to 13 of 22 that have no magnetic order. Its competing phases and elements may have used any of our builds. Put on one zero, their energies agreed within 0.13 meV per atom in nine of ten, but about one magnetic run in fifty ended in another state."}, "notes": ["The moments are spins alone, and a site's is that within a sphere whose radius is about 0.4 of its atom's shortest bond.", "Plain r²SCAN's moments in the antiferromagnetic metals that we tested were about right where the measured ones are large, but 1 to 2 μB too high where those are about 2 μB or less. Plain r²SCAN also gives moments, small or large, to many metals that have no magnetic order.", "r²SCAN's large moments on Mn made several metals' volumes over 5% too large in our tests."], "caution": "Some of these results are doubtful; see the notes after them.", "values": {"magnetic_order": "antiferromagnetic", "kind_of_order_is_decided_in_this_method": false, "net_moment_μB_per_formula_unit": 0.0, "site_moments_μB": {"Cr": [2.34, -2.34], "Mn": [3.04, -3.04], "Ni": [0.05, -0.05]}, "list_of_orders": [{"order": "Cr opposed to Mn (spins opposed in all of the Cr–Mn pairs at 2.73 Å, none of the Mn–Mn pairs at 2.77 Å, none of the Cr–Cr pairs at 3.79 Å and none of the bridged Mn–Mn pairs at 3.92 Å)", "energy_meV_per_magnetic_atom": -198}, {"order": "the ground state's order (spins opposed in half of the Cr–Mn pairs at 2.73 Å, all of the Mn–Mn pairs at 2.77 Å, all of the Cr–Cr pairs at 3.79 Å and none of the bridged Mn–Mn pairs at 3.92 Å)", "energy_meV_per_magnetic_atom": -152}, {"order": "spins opposed in half of the Cr–Mn pairs at 2.73 Å, none of the Mn–Mn pairs at 2.77 Å, all of the Cr–Cr pairs at 3.79 Å and none of the bridged Mn–Mn pairs at 3.92 Å", "energy_meV_per_magnetic_atom": -126}, {"order": "parallel spins", "energy_meV_per_magnetic_atom": 0}, {"order": "spins opposed in half of the Cr–Mn pairs at 2.73 Å, half of the Mn–Mn pairs at 2.77 Å, all of the Cr–Cr pairs at 3.79 Å and all of the bridged Mn–Mn pairs at 3.92 Å", "energy_meV_per_magnetic_atom": 30}]}, "structure": {"cell": {"a": 3.873, "c": 3.901}, "sites": [["Cr", "1a", 0, 0, 0], ["Mn", "2g", 0, 0.5, 0.4611], ["Ni", "1b", 0.5, 0.5, 0], ["N", "1d", 0, 0, 0.5]], "relaxed_in": "r²SCAN", "starting_structure": "a calculated one from the Alexandria database"}, "ground_state": {"method": "r²SCAN", "program": "dft", "energy_above_hull_meV_per_atom": 121}, "notes_on_the_results": {"notes": ["By their coarse meshes of k-points, the list's energies can be several meV off.", "The crystal's relaxation began in space group P4/mmm with 5 atoms in the primitive cell, and didn't keep that symmetry.", "The magnetic order is undecided, since the lowest states are too close to rank with confidence. One of them has a net moment of 4.4 μB per formula unit, and the values are for another. Spins are opposed in all of the Cr–Mn pairs at 2.64 Å and in all of the Mn–Mn pairs at 2.76 Å. The pairs that N bridges at over 140° are Mn–N–Mn at 3.87 Å (171°), all parallel; and Cr–N–Cr at 3.90 Å (180°), all opposed.", "This is the lowest state found from 15 collinear starts. The list's distances and energies, per Cr or Mn atom, are from rougher runs with fewer k-points, on the structure relaxed from parallel spins. With the two compared states relaxed and with the full k-points, this state lies 206 meV per Cr or Mn atom below parallel spins. The order that is lowest in the list ends 1.4 meV per Cr or Mn atom above this one. The list leaves out further states, from −74 up."]}}